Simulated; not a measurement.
{"formula": "Ti3AlC", "space_group": "Pm-3m", "property": "pair of antisites", "of": {"defect": "Al and Ti on each other's sites", "charge": 0}, "method": {"name": "r²SCAN supercell, relaxed in a fixed cell", "program": "dft", "known_error": "It wasn't checked against measurement; in seven tests a larger cell changed it by up to 0.34 eV, and may change it by more where the two atoms aren't neighbours or leave their sites."}, "notes": ["Two nearby atoms of unlike elements, from among Al and Ti, were exchanged in a supercell of 50 atoms that repeats every 9.3 Å, and all atoms were relaxed in the fixed cell."], "structure": {"cell": {"a": 4.167}, "sites": [["Ti", "3c", 0, 0.5, 0.5], ["Al", "1a", 0, 0, 0], ["C", "1b", 0.5, 0.5, 0.5]], "relaxed_in": "r²SCAN", "starting_structure": "a calculated one from the Materials Project"}, "values": {"energy_to_exchange_two_nearby_atoms_eV": 2.4}, "ground_state": {"method": "r²SCAN", "program": "dft", "energy_above_hull_meV_per_atom": 0, "magnetic_order": "none"}, "notes_on_the_results": {"notes": ["The pair is Al–Ti (2.95 Å), whose exchange takes 2.40 eV.", "The mean distance to the atoms that were nearest to each site goes from 2.95 to 2.93 Å with Ti on Al's site and from 2.08 to 2.02 Å with Al on Ti's site.", "The exchanged atoms' moments: Ti +0.8 μB, against +0.0 on its own site. Each is counted in a sphere whose size follows the atom's shortest bond, so part of a change can come from that. It has a moment of 1.35 μB.", "A learned potential (PET-OMat) gave DFT its first guess, and found no other low minimum by pushing the atoms around this pair, leaving aside any in which it goes back."]}, "run_times": {"this_property": ["The learned potential PET-OMat, relaxations of a supercell with an antisite pair (50 atoms, 1 defect position): 19 s on 16 vCPUs (Intel Xeon).", "r²SCAN relaxation in a fixed cell, 3 runs (50 atoms, 3×3×3 k-mesh): from 2.1 min (4 steps) to 6.8 min (spin-polarised, 6 steps) on 16 vCPUs (AMD EPYC), summing to 12 min.", "r²SCAN single point, 2 runs: 12 s (5 atoms, 2,400 k-points) and 93 s (50 atoms, 3×3×3 k-mesh, spin-polarised) on 16 vCPUs (AMD EPYC).", "r²SCAN single point (5 atoms, 270 k-points): 5 s on 4 vCPUs (AMD EPYC).", "r²SCAN single point (50 atoms, 240 k-points, spin-polarised): 26 min on 32 vCPUs (AMD EPYC).", "Together these used 18 vCPU-hours.", "Its runs, timed or not, include those on the perfect crystal."]}}